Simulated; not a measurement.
{"formula": "C11H8BrN3O3", "space_group": "P2_1", "property": "orbital make-up of the electronic states", "method": {"name": "r²SCAN+rVV10, with Löwdin's projections of the states", "program": "our DFT code", "known_error": "In our tests on 61 crystals, our DFT code and VASP agreed within 0.05 eV on a centre and 1 point on a share nine times in ten, but another choice of orbitals often changes a share by 10 to 60% of itself, and typically moves a centre by 0.1 eV, or by 0.3 for an early metal's d and 0.7 for a metal's p."}, "notes": ["Our DFT code projects the states on free atoms' orbitals, made orthogonal by Löwdin's method, and our own script averages over energy, so counts and shares are approximate.", "A shell's centre is the mean energy of the middle 80% of its filled states, over all its element's atoms, and its marks are the means around their 10% and 90% points. Its count includes its share of the bonds, so a formally empty shell has one too.", "Energies are from the valence-band top, and states are counted down to −12 eV. A shell may have gaps between its marks, so its centre is a mean and needn't be a level. Weight in a distant band can pull a mark far out, and the centre too.", "The shares of the highest filled and the lowest empty state are means over any states that are degenerate with them. Those within 0.3 eV can differ, since a flatter band nearby can outweigh that state.", "The rest of the states lies in shells that aren't named, such as most elements' outer s, or in no orbital, as between the atoms.", "These states are calculated without spin–orbit coupling, which would split Br 4p.", "The remaining notes are on the crystal's structure and ground state.", "In a crystal of molecules, the gap in r²SCAN+rVV10 was typically 35 to 45% narrower than by G₀W₀ in our tests."], "caution": "Some of these results are doubtful; see the notes after them.", "structure": {"cell": {"a": 9.348, "b": 5.039, "c": 12.644, "beta": 110.97}, "sites": [["C", "2a", 0.0422, 0.0037, 0.1791], ["C", "2a", 0.0461, 0.6774, 0.317], ["C", "2a", 0.0887, 0.2831, 0.6793], ["C", "2a", 0.0925, 0.6115, 0.8167], ["C", "2a", 0.114, 0.7883, 0.2454], ["C", "2a", 0.1594, 0.5, 0.7453], ["C", "2a", 0.2176, 0.0087, 0.0831], ["C", "2a", 0.2636, 0.6853, 0.2436], ["C", "2a", 0.2934, 0.7898, 0.1423], ["C", "2a", 0.3978, 0.7437, 0.357], ["C", "2a", 0.4152, 0.6847, 0.1162], ["H", "2a", 0.1, 0.5097, 0.3702], ["H", "2a", 0.1434, 0.7823, 0.8685], ["H", "2a", 0.1845, 0.2927, 0.9644], ["H", "2a", 0.2645, 0.5812, 0.7412], ["H", "2a", 0.2604, 0.4682, 0.242], ["H", "2a", 0.3405, 0.0917, 0.9793], ["H", "2a", 0.3681, 0.6746, 0.4278], ["H", "2a", 0.5032, 0.6552, 0.3557], ["O", "2a", 0.0999, 0.1243, 0.1043], ["O", "2a", 0.3428, 0.1582, 0.4124], ["O", "2a", 0.4922, 0.637, 0.6718], ["N", "2a", 0.2452, 0.1286, 0.9986], ["N", "2a", 0.4211, 0.0329, 0.3692], ["N", "2a", 0.4835, 0.0939, 0.9043], ["Br", "2a", 0.1752, 0.1354, 0.5782]], "relaxed_in": "r²SCAN+rVV10", "starting_structure": "a measured one from the Crystallography Open Database"}, "values": {"filled_shells": {"C 2p": {"electrons_per_atom": 2.6, "centre_eV": -5.35, "lower_mark_eV": -9.7, "upper_mark_eV": -1.3}, "H 1s": {"electrons_per_atom": 0.6, "centre_eV": -6.53, "lower_mark_eV": -10.1, "upper_mark_eV": -3.6}, "O 2p": {"electrons_per_atom": 4.3, "centre_eV": -4.7, "lower_mark_eV": -9.1, "upper_mark_eV": -1.9}, "N 2p": {"electrons_per_atom": 3.1, "centre_eV": -5.37, "lower_mark_eV": -9.2, "upper_mark_eV": -1.4}, "Br 4p": {"electrons_per_atom": 5.0, "centre_eV": -2.31, "lower_mark_eV": -5.4, "upper_mark_eV": -0.8}}, "shares_within_0.3_eV_of_the_valence_band_top_percent": {"C 2p": 52, "N 2p": 35, "O 2p": 7, "H 1s": 2, "Br 4p": 1, "the rest": 2}, "shares_within_0.3_eV_of_the_conduction_band_bottom_percent": {"O 2p": 51, "N 2p": 38, "C 2p": 5, "H 1s": 2, "the rest": 3}, "shares_of_the_highest_filled_state_percent": {"C 2p": 50, "N 2p": 38, "O 2p": 6, "H 1s": 2, "the rest": 2}, "shares_of_the_lowest_empty_state_percent": {"O 2p": 51, "N 2p": 37, "C 2p": 6, "H 1s": 2, "the rest": 4}}, "ground_state": {"method": "r²SCAN+rVV10", "program": "our DFT code", "energy_above_hull_meV_per_atom": 414, "magnetic_order": "none"}, "notes_on_the_results": {"notes": ["What a shell has below the lowest energy that is counted, as in the 2s bands of N, O and F, is left out, so its count can be short. That limit may run through a band here, so the marks and centres of H 1s may depend on it."]}, "run_times": {"this_property": ["Our DFT code, r²SCAN+rVV10 single point with density of states (52 atoms, 45 k-points, 385-point k-mesh for the density of states): 3.0 min on 16 vCPUs (Intel Xeon)."]}}